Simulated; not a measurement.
{"material": "amorphous B₄₉C₂₄H₁₇N₁₀ at 2.634 g/cm³", "nominal_atomic_percent": {"B": 49.0, "C": 24.0, "H": 17.0, "N": 10.0}, "how_its_cells_were_made": "Learned potentials (NEPs) cooled 6 melts of about 113 atoms (starting temperature 3500 to 4000 K) at 34 to 490 K/ps, at the stated density. Of several coolings of each, the amorphous one of lowest energy was annealed by the learned potential PET-MAD. The amorphous ones were 6 from NEP89. VASP, in r²SCAN+rVV10 without spin, then relaxed each glass's atoms at 0 K. Springs hindered gas molecules from forming while it was hot. The density is an input. So fast a quench leaves far more dangling bonds than a real film has, and the composition may really crystallise or unmix.", "cells": 6, "density": {"method": "It's an input.", "g_per_cm3": 2.63}, "pressure": {"method": "The static pressure at that density, in r²SCAN+rVV10 by our DFT code.", "known_error": "It was within 1.5 GPa of VASP's in 19 films. It depends on the quench, and isn't a prediction of a deposited film's stress.", "caution": "Some of these results are doubtful; see the notes after them.", "gpa": 18.4, "notes_on_the_results": {"caution": ["At this density the quenched network is strongly compressed, so the values below aren't those of a film that is free of stress."]}}, "thermal_conductivity": {"method": "Calculated by the harmonic theory of Allen and Feldman, in r²SCAN+rVV10 without spin, by our plane-wave PAW DFT code. That relaxed each cell's atoms again at its volume, to 0.003 eV/Å, and found its force constants by perturbation theory, at 500 eV and the k-point (¼, ¼, ¼). They were interpolated to 4×4×4 wavevectors, with the long-ranged forces of the Born charges. Those forces are left out in cell 6, and the levels there are smeared by 0.05 eV. A mode's diffusivity sums its couplings to the others by the heat flux, and we gave that sum's delta function a Gaussian's standard deviation of 2.3 to 2.5 meV, which is four spacings of the lower half of the modes. The modes have Bose–Einstein statistics, and the structure is frozen at every temperature. Anharmonicity, the long free paths of sound waves, any electrons' heat and a film's interfaces are left out.", "known_error": "It failed its check, and can read far too low. For 17 films of silicon nitride, silicon and carbon at room temperature, it gave a median 0.7 of the measured value, and 0.4 to 1.0 for eight in ten. It told them apart no better than one constant does. Hydrogenated silicon came out at a third of the measured value, and a bulk diamond-like carbon at under a tenth. Three carbon films read 0.8 to 1.5 at room temperature, and 0.4 to 0.9 at 100 K.", "numerical_tests": "In tests on ten networks' cells, more k-points moved the value at 300 K by 1% or less, and the Born charges' forces by up to 3%. Twice the atoms raised silicon's by 11%. VASP's force constants, with our own sum, agreed within about 1% in one cell.", "cautions": ["Some of these results are doubtful; see the notes after them."], "at_300_k_w_per_m_k": 1.77, "its_standard_error_over_the_cells": 0.02, "by_cell_at_300_k_w_per_m_k": {"1": 1.8, "2": 1.78, "3": 1.72, "4": 1.83, "5": 1.78, "6": 1.7}, "thermal_diffusivity_at_300_k_mm2_per_s": 0.703, "by_temperature_w_per_m_k": {"100 K": 0.463, "150 K": 0.849, "200 K": 1.21, "250 K": 1.52, "300 K": 1.77, "400 K": 2.13, "500 K": 2.35, "600 K": 2.5}, "notes_on_the_results": {"cautions": ["In cells 1, 2, 4 and 5, halving or doubling the Gaussian changes the value at 300 K by 11 to 12%.", "In every cell, halving or doubling the Gaussian changes the value at 100 K by 24 to 35%.", "Cell 6: Its response to a field was very uneven, or off by over 10% by the program's estimate, so it was run again without the field."]}}, "minimum_thermal_conductivity": {"method": "Cahill and Pohl's formula, for comparison, with the speeds of sound from Voigt's averages of VASP's r²SCAN+rVV10 elastic constants. For those a learned potential proposed how the ions follow a strain.", "known_error": "For 17 films, the value at 300 K was a median 0.75 of the measured one, and 0.55 to 1.5 for eight in ten. It told them apart no better than one constant does.", "longitudinal_and_transverse_speeds_km_per_s": [13.2, 7.63], "at_300_k_w_per_m_k": 2.0, "at_high_temperature_w_per_m_k": 4.7}, "thermodynamics": {"method": "Our harmonic sums over the same r²SCAN+rVV10 modes of our DFT code, at constant volume.", "known_error": "They weren't checked against measurements. They leave out anharmonicity, expansion, the glass transition and the configurational entropy.", "heat_capacity_j_per_g_k": {"100 K": 0.127, "150 K": 0.309, "200 K": 0.525, "250 K": 0.746, "300 K": 0.956, "400 K": 1.31, "500 K": 1.58, "600 K": 1.77}, "vibrational_entropy_at_300_k_j_per_k_and_mole_of_atoms": 5.31, "zero_point_energy_mev_per_atom": 170.0}, "vibrations": {"method": "Our sums over the same harmonic r²SCAN+rVV10 modes and Allen–Feldman diffusivities of our DFT code, with the cells pooled. A participation ratio is 1 where all atoms share a mode's energy equally.", "known_error": "They weren't checked against measurements. In four cells of various glasses, VASP's wavenumbers agreed within about 5 cm⁻¹ (root mean square). So small a cell describes the lowest band poorly, and overstates a localised mode's participation ratio.", "columns": ["per cent of the modes", "their mean diffusivity in mm²/s", "per cent of the conductivity at 300 K", "their mean participation ratio at Γ", "per cent of the infrared intensity at Γ, by the Born charges of cells 1, 2, 3, 4 and 5"], "by_wavenumber_per_cm": {"0 to 200": [2.0, 2.429, 17.4, 0.24, 1.9], "200 to 400": [11.2, 0.949, 33.7, 0.44, 4.5], "400 to 600": [18.0, 0.663, 28.9, 0.44, 7.3], "600 to 800": [17.3, 0.479, 13.7, 0.43, 10.2], "800 to 1000": [15.7, 0.286, 4.5, 0.35, 15.9], "1000 to 1200": [17.3, 0.157, 1.6, 0.28, 23.8], "1200 to 1400": [10.4, 0.074, 0.3, 0.14, 21.5], "1400 to 1600": [1.8, 0.008, 0.0, 0.03, 3.3], "1600 to 1800": [0.5, 0.0, 0.0, 0.01, 0.6], "1800 to 2000": [0.4, 0.002, 0.0, 0.01, 1.6], "2000 to 2200": [0.4, 0.003, 0.0, 0.01, 1.2], "2200 to 2400": [0.5, 0.004, 0.0, 0.01, 0.9], "2400 to 2600": [0.4, 0.001, 0.0, 0.01, 1.2], "2600 to 2800": [0.5, 0.002, 0.0, 0.01, 2.4], "2800 to 3000": [0.5, 0.001, 0.0, 0.01, 0.4], "3000 to 3200": [1.4, 0.001, 0.0, 0.01, 0.4], "3200 to 3400": [1.0, 0.001, 0.0, 0.01, 2.4], "3400 to 3600": [0.5, 0.0, 0.0, 0.01, 0.5]}}, "dielectric_response": {"method": "Perturbation theory in r²SCAN+rVV10 by our DFT code, on a shifted 2×2×2 mesh, with the ions' part from the harmonic modes at Γ. One soft mode can dominate that part in a cell, so these are medians over cells 1, 2, 3, 4 and 5.", "known_error": "These weren't checked against measurements, and defect levels in a quenched cell's gap can inflate them. In 16 cells the electronic constant was a median 7% above that of a method in VASP, and the static one 11%. In cells 1, 2 and 5, the program warned that the k-points may be too few for this response.", "electronic_dielectric_constant": 11.5, "static_dielectric_constant": 17.7, "mean_born_charges_e": {"B": 1.15, "C": -1.41, "H": 0.0, "N": -2.23}}, "run_times": ["r²SCAN+rVV10 relaxation, perturbation theory with a field and Allen–Feldman sums in our DFT code, 6 runs (111 to 116 atoms): 369 to 445 s each on 16 vCPUs (AMD EPYC).", "r²SCAN+rVV10 relaxation, perturbation theory and Allen–Feldman sums in our DFT code (113 atoms): 281 s on 16 vCPUs (AMD EPYC)."]}